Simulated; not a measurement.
{"property": "how strain changes a point defect's energies", "host": "B2 NiAl", "formula": "NiAl", "defect": "Cr on a site of Ni", "symbol": "Cr_Ni", "method": "Plane-wave PAW DFT, in a supercell of 128 sites with 6×6×6 k-points, Methfessel–Paxton smearing of 0.2 eV and the defect's own symmetry, at 0 K and without vibrations, dispersion or spin–orbit coupling. It started on that site and was rattled and relaxed, and no other site was searched. PBEsol relaxed the atoms to 0.005 eV/Å without strain, and to 0.01 at each strain of the series. r²SCAN and RPBE each moved the atoms again, without strain. Each method has its own lattice and elastic constants, and its cutoff's middle is 390 eV in PBEsol, 570 eV in r²SCAN and 390 eV in RPBE. Each relaxed cell was searched for lower electronic states of that symmetry. A strained one starts from the unstrained structure and magnetic order, so another form may come lower under strain. Dipoles come from the stress less the perfect supercell's, averaged over the defect's own symmetry.", "known_error": "On about 4×4×4 k-points the main method (PBEsol, or RPBE in Fe, Co and Ni) missed 63 measured volumes of solutes and vacancies in elemental metals by just over 25% of their mean size on average, with every clear sign right, which narrowly fails a mark that was set beforehand. It was worst in iron and for both vacancies that were checked, whose contractions came out about twice the measured ones. No compound was checked. The series' departures from straight lines depend on the k-mesh, and are unsure.", "definitions": "Strain and stress are positive in tension. The conventional cell's a lies along x and its b in the plane of x and y, and tensors are listed as xx, yy, zz, yz, xz and xy. The elastic dipole is minus the formation energy's slope in the strain, with the atoms' chemical potentials fixed. The relaxation volume is that energy's slope in the pressure, where 1 Å³ is 6.24 meV/GPa. It's the crystal's change of volume at a fixed number of sites. An atom's listed neighbours are only its nearest, and may leave out bonds that are over about a tenth longer. Under biaxial strain the crystal is a film on the named plane with a free face, and under uniaxial stress a bar along the named direction with free sides, both by linear elasticity.", "notes": ["At a biaxial strain of -2% in PBEsol, the defect may have changed its form, as its spin moved."], "host_crystal": {"space_group": "Pm-3m", "a_b_c_Å": {"PBEsol": [2.862, 2.862, 2.862], "r²SCAN": [2.864, 2.864, 2.864], "RPBE": [2.916, 2.916, 2.916]}, "volume_per_atom_Å3": {"PBEsol": 11.72, "r²SCAN": 11.74, "RPBE": 12.4}, "bulk_modulus_GPa": {"PBEsol": 173, "r²SCAN": 176, "RPBE": 149}, "elastic_constants_in_PBEsol_GPa": {"C11": 225, "C12": 147, "C44": 128}}, "structure_in_PBEsol": {"point_group_within_0.04_Å": "m-3m", "in_words": "One Cr has 8 Al at 2.53 Å and 6 Ni at 2.82 Å, and lies on a site of Ni, which in the perfect crystal has 8 neighbours at a mean 2.48 Å. The largest moments, in μB, are 2.04 on Cr.", "nearest_atoms_Å": ["Cr 0.00 0.00 0.00", "Al 1.46 1.46 1.46", "Al -1.46 1.46 1.46", "Al 1.46 1.46 -1.46", "Al -1.46 1.46 -1.46", "Al -1.46 -1.46 1.46", "Al 1.46 -1.46 1.46", "Al -1.46 -1.46 -1.46", "Al 1.46 -1.46 -1.46", "Ni 0.00 0.00 2.82", "Ni 2.82 0.00 0.00", "Ni -2.82 0.00 0.00", "Ni 0.00 0.00 -2.82", "Ni 0.00 2.82 0.00", "Ni 0.00 -2.82 0.00"]}, "change_in_the_cell's_moment_μB": {"PBEsol": 2.7, "r²SCAN": 3.9, "RPBE": 3.3}, "guest's_moment_μB": {"PBEsol": 2.0, "r²SCAN": 3.0, "RPBE": 2.6}, "Bader_charges_and_volumes_in_PBEsol": "Cr -0.71 e and 15.2 Å³; the perfect host's Al +1.74 e and 6.2 Å³; the perfect host's Ni -1.74 e and 17.2 Å³", "elastic_dipole_eV": {"PBEsol": [4.1, 4.1, 4.1, 0.0, 0.0, 0.0], "r²SCAN": [6.1, 6.1, 6.1, 0.0, 0.0, 0.0], "RPBE": [4.6, 4.6, 4.6, 0.0, 0.0, 0.0]}, "relaxation_volume_Å3": {"PBEsol": 3.8, "r²SCAN": 5.6, "RPBE": 4.9}, "slopes_of_the_formation_energy": {"meV_per_%_of_biaxial_strain": {"(0 0 1)": {"PBEsol": -29, "r²SCAN": -44, "RPBE": -31}}, "meV_per_%_of_strain_under_uniaxial_stress": {"[1 0 0]": {"PBEsol": -9, "r²SCAN": -14, "RPBE": -9}}}, "agreement_of_the_methods": "Each of the defect's volumes and slopes has 3 methods. Of the 3 that aren't close to zero, they agree on every sign, and their range is a median 35% of the largest size.", "series_in_PBEsol": {"hydrostatic_pressure": {"volume_change_%": [-1.5, 0.0, 1.5], "pressure_GPa": [2.68, 0.0, -2.5], "defect": {"change_in_formation_energy_meV": [61, 0, -62], "mean_distance_from_Cr_to_its_8_nearest_Al_Å": [2.513, 2.532, 2.55]}}, "biaxial_strain_on_(0 0 1)": {"strain_%": [-2.0, -1.0, 0.0, 1.0, 2.0], "stress_GPa": [-3.42, -1.75, 0.0, 1.86, 3.87], "volume_change_per_unit_strain": 0.69, "defect": {"change_in_formation_energy_meV": [28, 22, 0, -36, -88], "mean_distance_from_Cr_to_its_8_nearest_Al_Å": [2.513, 2.523, 2.532, 2.539, 2.547]}}, "uniaxial_stress_along_[1 0 0]": {"strain_%": [-1.0, 0.0, 1.0], "stress_GPa": [-1.16, 0.0, 1.02], "volume_change_per_unit_strain": 0.21, "defect": {"change_in_formation_energy_meV": [6, 0, -11], "mean_distance_from_Cr_to_its_8_nearest_Al_Å": [2.529, 2.532, 2.534]}}}, "run_times": ["PBEsol relaxation, in the DFT code (128 atoms): 84 s on 32 vCPUs (Intel Xeon).", "PBEsol relaxation and search for lower states of the perfect supercell, in the DFT code (128 atoms): 56 s on 32 vCPUs (AMD EPYC).", "PBEsol relaxation and search for lower states, in the DFT code (128 atoms): 236 s on 32 vCPUs (Intel Xeon).", "PBEsol relaxations and searches for lower states under strain of the perfect supercell, in the DFT code, 3 runs (128 atoms): 116 to 393 s each on 32 vCPUs (AMD EPYC).", "PBEsol relaxations and searches for lower states under strain, in the DFT code, 3 runs (128 atoms): 268 to 1,491 s each on 32 vCPUs (Intel Xeon).", "r²SCAN relaxation and search for lower states of the perfect supercell, in the DFT code (128 atoms): 123 s on 32 vCPUs (AMD EPYC).", "r²SCAN relaxation and search for lower states, in the DFT code (128 atoms): 155 s on 32 vCPUs (AMD EPYC).", "RPBE relaxation and search for lower states of the perfect supercell, in the DFT code (128 atoms): 76 s on 32 vCPUs (AMD EPYC).", "RPBE relaxation and search for lower states, in the DFT code (128 atoms): 189 s on 32 vCPUs (Intel Xeon)."]}